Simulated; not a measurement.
{"formula": "Pd2SnSb", "space_group": "Pbcm", "property": "relaxed structure and formation energy", "method": {"name": "r²SCAN", "program": "dft", "known_error": "On compounds other than oxides and halides in our tests, it missed measured formation enthalpies by 0.06 eV per atom and volumes by 1.6% on average. Its competing phases and elements may have used any of our builds. Put on one zero, their energies agreed within 0.13 meV per atom in nine of ten, but about one magnetic run in fifty ended in another state."}, "notes": ["A learned potential took the relaxation's first steps, and DFT finished it. No distortion of lower symmetry was looked for, except any that an order of spins or orbitals brings, so the crystal may be unstable against one.", "The values with spin–orbit coupling rest on a further run, with no atom moved. All the others leave it out.", "The hull is built from a list of measured and predicted phases of these elements, in the same method. Most of those were relaxed by a learned potential and then loosely by DFT, which in a few left the potential's cell as it was.", "In our tests the cohesive energies of 22 transition metals missed by 0.4 eV per atom on average, and a compound carries its elements' errors in proportion.", "The states at the Fermi level are averaged over about 0.1 eV.", "A label such as Pd1 counts that element's sites, in the structure's order.", "The formation energy is relative to fcc Pd (ferromagnetic in r²SCAN, unlike the real metal; the moments lower that metal by about 10 meV per Pd atom), grey Sn and rhombohedral Sb.", "r²SCAN puts grey tin, the reference for Sn, about 0.1 eV per atom too far below white tin, the metal (against the real difference in Mehl et al., arXiv:2010.07168). So a metal's formation energy can be about 0.1 eV too high for each Sn atom, as our fit to measured intermetallics also finds, with a wide scatter. That changes its energy above the hull only where elemental Sn is a competing phase."], "caution": "Some of these results are doubtful; see the notes after them.", "structure": {"cell": {"a": 8.146, "b": 7.041, "c": 5.669}, "sites": [["Pd", "4c", 0.1233, 0.25, 0], ["Pd", "4c", 0.6264, 0.25, 0], ["Sn", "4d", 0.377, 0.0863, 0.25], ["Sb", "4d", 0.1277, 0.5802, 0.25]], "relaxed_in": "r²SCAN", "before_relaxation": {"source": "a calculated one from the Alexandria database", "space_group": "Pbcm", "cell": {"a": 8.159, "b": 7.167, "c": 5.703}, "sites": [["Pd", "4c", 0.1227, 0.25, 0], ["Pd", "4c", 0.6269, 0.25, 0], ["Sn", "4d", 0.3765, 0.0834, 0.25], ["Sb", "4d", 0.1273, 0.5783, 0.25]]}}, "values": {"formation_energy_eV_per_atom": -0.468, "energy_above_hull_meV_per_atom": 0, "cohesive_energy_eV_per_atom": 3.97, "band_gap_eV": 0.0, "states_at_fermi_level_per_eV_per_atom": 0.4, "unenhanced_sommerfeld_coefficient_mJ_per_K2_per_mol_of_atoms": 0.93, "density_g_per_cm3": 9.26, "volume_Å3_per_atom": 20.32, "magnetic_order": "none", "formation_energy_with_spin_orbit_eV_per_atom": -0.462, "band_gap_with_spin_orbit_eV": 0.0, "states_at_fermi_level_with_spin_orbit_per_eV_per_atom": 0.4, "dimensions_of_bonding": 3, "is_polar": false, "nearest_neighbours_Å": {"Pd–Sb": 2.72, "Pd–Sn": 2.73}, "neighbours": {"Pd1": "4 Sb (2 at 2.72 and 2 at 2.76 Å), 2 Sn at 2.76 Å and 2 Pd at 2.83 Å", "Pd2": "2 Sb at 2.73 Å, 4 Sn (2 at 2.73 and 2 at 2.76 Å) and 2 Pd at 2.83 Å", "Sn": "6 Pd (2 at 2.73 and 4 at 2.76 Å) [distorted trigonal prism]", "Sb": "6 Pd (2 at 2.72, 2 at 2.73 and 2 at 2.76 Å) [distorted trigonal prism]"}, "shortest_distances_of_other_pairs_Å": {"Sn–Sn": 3.65, "Sn–Sb": 3.68, "Sb–Sb": 3.69}, "lowest_mixture_of_other_formulas": [{"formula": "PdSb", "space_group": "P6_3/mmc", "share_of_atoms": 0.5, "formation_energy_eV_per_atom": -0.429, "structure_is_from": "the Materials Project"}, {"formula": "PdSn", "space_group": "Pnma", "share_of_atoms": 0.5, "formation_energy_eV_per_atom": -0.503, "structure_is_from": "the Materials Project"}], "energy_above_that_mixture_meV_per_atom": -2}, "notes_on_the_results": {"notes": ["Another structure of this formula, one built by analogy with a form of Pt₂SnSb, in space group P-6m2, lies 3 meV per atom below the crystal, which counts as a tie, and has nearly the same volume.", "The relaxed crystal is itself among the listed phases, one from Alexandria.", "No lower state came from starting with parallel spins."]}, "run_times": {"relaxation_and_ground_state": ["The learned potential PET-MAD, first guess at the structure, which DFT may not use (16 atoms): 13 s on 4 vCPUs (Intel Xeon).", "r²SCAN single point, 2 runs (16 atoms): 23 s (120 k-points, light settings) and 33 s (36 k-points, spin-polarised) on 4 vCPUs (Intel Xeon).", "r²SCAN single point, 3 runs (16 atoms): from 14 s to 19 s (both of those: 120 k-points, spin-polarised, light settings) on 16 vCPUs (Intel Xeon), summing to 51 s.", "r²SCAN relaxation (16 atoms, 120 k-points, 5 steps): 18 s on 16 vCPUs (Intel Xeon).", "r²SCAN single point with band energies (16 atoms, 144 k-points, bands at 145 k-points): 30 s on 16 vCPUs (Intel Xeon).", "r²SCAN single point with density of states (16 atoms, 60 k-points, 480-point k-mesh for the density of states): 32 s on 16 vCPUs (Intel Xeon).", "r²SCAN+SOC single point with density of states (16 atoms, 60 k-points, 480-point k-mesh for the density of states): 60 s on 16 vCPUs (Intel Xeon).", "Together these used 56 vCPU-minutes."]}}